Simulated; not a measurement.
{"formula": "HfIrAl2", "space_group": "Cmcm", "property": "orbital make-up of the electronic states", "method": {"name": "r²SCAN, with Löwdin's projections of the states", "program": "our DFT code", "known_error": "In our tests on 61 crystals, our DFT code and VASP agreed within 0.05 eV on a centre and 1 point on a share nine times in ten, but another choice of orbitals often changes a share by 10 to 60% of itself, and typically moves a centre by 0.1 eV, or by 0.3 for an early metal's d and 0.7 for a metal's p."}, "notes": ["Our DFT code projects the states on free atoms' orbitals, made orthogonal by Löwdin's method, and our own script averages over energy, so counts and shares are approximate.", "A shell's centre is the mean energy of the middle 80% of its filled states, over all its element's atoms, and its marks are the means around their 10% and 90% points. Its count includes its share of the bonds, so a formally empty shell has one too.", "Energies are from the Fermi level, and states are counted down to −12 eV, or −17 for Hf 5d and Al 3p. A shell may have gaps between its marks, so its centre is a mean and needn't be a level. Weight in a distant band can pull a mark far out, and the centre too.", "Densities of states are of both spins, and are converged to about 5%, except beside narrow peaks and in dips. Those at the Fermi level are averaged over about 0.1 eV, so beside a steep edge they take in its tail.", "The rest of the states lies in shells that aren't named, such as most elements' outer s, or in no orbital, as between the atoms. Most metals' empty p shells aren't projected on, so their neighbours' counts and shares take in part of that weight.", "These states are calculated without spin–orbit coupling, which would split Hf 5d and Ir 5d."], "values": {"filled_shells": {"Hf 5d": {"electrons_per_atom": 2.9, "centre_eV": -2.53, "lower_mark_eV": -6.0, "upper_mark_eV": -0.3}, "Ir 5d": {"electrons_per_atom": 8.1, "centre_eV": -3.23, "lower_mark_eV": -5.1, "upper_mark_eV": -1.3}, "Al 3p": {"electrons_per_atom": 2.3, "centre_eV": -3.52, "lower_mark_eV": -7.3, "upper_mark_eV": -0.6}}, "states_at_the_fermi_level_per_eV_per_atom": 0.4, "mean_states_per_eV_per_atom_in_ranges_from_the_fermi_level": {"−1.5 to 0 eV": 0.62, "−0.3 to 0 eV": 0.53, "0 to 0.3 eV": 0.31, "0 to 1.5 eV": 0.38}, "shares_at_the_fermi_level_percent": {"Hf 5d": 44, "Al 3p": 27, "Ir 5d": 20, "the rest": 9}, "states_at_the_fermi_level_per_eV_per_atom_of_its_element": {"Hf 5d": 0.69, "Ir 5d": 0.32, "Al 3p": 0.21}}, "structure": {"cell": {"a": 4.134, "b": 9.599, "c": 6.759}, "sites": [["Hf", "4c", 0, 0.0743, 0.25], ["Ir", "4c", 0, 0.79, 0.25], ["Al", "8f", 0, 0.3608, 0.0514]], "relaxed_in": "r²SCAN", "starting_structure": "a calculated one from the Alexandria database"}, "ground_state": {"method": "r²SCAN", "program": "our DFT code", "energy_above_hull_meV_per_atom": 73, "magnetic_order": "none"}, "notes_on_the_results": {"notes": ["Within 1.5 eV of the Fermi level the density of states, per eV and atom and averaged over about 0.1 eV, is highest (0.83) at +1.45 eV. Within 1.5 eV of the Fermi level it is lowest (0.21) at +0.55 eV."]}, "run_times": {"this_property": ["Our DFT code, r²SCAN single point with density of states (8 atoms, 486 k-points, 2,890-point k-mesh for the density of states): 42 s on 16 vCPUs (Intel Xeon)."]}}